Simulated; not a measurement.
{"formula": "Mg2Be3(PO4)3(OH)·6H2O", "space_group": "P6_3", "property": "band gap", "method": {"name": "HSE06, without phonons or spin–orbit coupling, but for the values that name the coupling", "program": "dft"}, "values": {"band_gap_eV": 7.43, "gap_type": "direct", "valence_top_at": "Γ", "conduction_bottom_at": "Γ", "least_direct_gap_eV": 7.43, "band_gap_with_spin_orbit_eV": 7.43}, "structure": {"cell": {"a": 9.918, "c": 8.091}, "sites": [["Mg", "2b", "1/3", "2/3", 0.0008], ["Mg", "2b", "1/3", "2/3", 0.3543], ["Be", "6c", 0.0783, 0.1949, 0.8261], ["H", "2a", 0, 0, 0.5], ["H", "6c", 0.0708, 0.4647, 0.8861], ["H", "6c", 0.0789, 0.6233, 0.8307], ["H", "6c", 0.1182, 0.3973, 0.5125], ["H", "6c", 0.1603, 0.5366, 0.6291], ["P", "6c", 0.1255, 0.3146, 0.1494], ["O", "2a", 0, 0, 0.3802], ["O", "6c", 0.0044, 0.7395, 0.7815], ["O", "6c", 0.0115, 0.7997, 0.1653], ["O", "6c", 0.0559, 0.2896, 0.9741], ["O", "6c", 0.1401, 0.5703, 0.8447], ["O", "6c", 0.1642, 0.5097, 0.5135], ["O", "6c", 0.242, 0.4873, 0.1741]], "relaxed_in": "r²SCAN", "starting_structure": "a calculated one from the Materials Project"}, "ground_state": {"method": "r²SCAN", "program": "dft", "energy_above_hull_meV_per_atom": 0, "band_gap_eV": 6.23, "magnetic_order": "none"}, "notes_on_the_results": {"notes": ["Spin–orbit coupling doesn't change the gap in r²SCAN on this structure, and so is taken not to change HSE06's."], "on_the_method": {"known_error": "In our tests on 19 crystals other than halides to which it gave over 6 eV, HSE06 missed the measured gap, mostly an edge of absorption, by 0.65 eV on average, and was usually too narrow."}}, "run_times": {"this_property": ["HSE06 single point with band energies (80 atoms, 12 k-points, bands at 4 k-points): 93 s on 16 vCPUs (AMD EPYC).", "r²SCAN+SOC single point with band energies (80 atoms, 3×3×3 k-mesh, with a search for the band edges over many further k-points): 2.6 min on 16 vCPUs (AMD EPYC).", "Together these used 67 vCPU-minutes.", "Of these, the runs added for a study of the band edges with spin–orbit coupling (methods run: r²SCAN+SOC) used 42 vCPU-minutes.", "A calculation may also rest on runs that weren't added for it."]}}